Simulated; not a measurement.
{"formula": "Mg3HgO4", "space_group": "Cmmm", "property": "Seebeck coefficient against doping and temperature", "of": {"carriers": "electrons"}, "method": {"name": "Boltzmann equation at a constant relaxation time, on HSE06's bands with spin–orbit coupling, as our own script fitted them to its levels and r²SCAN's", "program": "The DFT code and BoltzTraP2 26.3.1", "known_error": "In our only tests with gaps over 1 eV in r²SCAN, on three oxides and TiCoSb, whose gaps reach 2.2 eV, it fell short of all 14 measured coefficients, typically by a third."}, "notes": ["BoltzTraP2 interpolated the bands from 438 k-points that symmetry leaves distinct, and misses further points near the edges by about 1 meV.", "Each mass is that of one parabolic band with as many electrons and the same conductivity or Seebeck coefficient.", "The values without an axis are for grains of all orientations side by side.", "While one sign of carrier conducts, the coefficient depends on how the relaxation time changes with energy, and not on its length. The second set of values has scattering in proportion to the density of states, which in doped crystals missed measurements by more, nearly always falling short, and sometimes had the wrong sign.", "The highest power factor is sought among the dopings of 10¹⁷ to 10²¹ per cm³ that give the coefficient the carriers' own sign, and leave the Fermi level within 0.5 eV of the gap.", "Doping only moves the Fermi level in the static crystal's bands, which is crude at 10²¹ per cm³. Phonon drag and polarons are left out, and whether the crystal can be so doped or so heated isn't calculated.", "The remaining notes are on the crystal's structure and ground state.", "The gap in r²SCAN is typically 20 to 30% too narrow, by our tests."], "caution": "Some of these results are doubtful; see the notes after them.", "values": {"net_doping_per_cm3": [1e+18, 1e+19, 1e+20, 1e+21], "seebeck_coefficient_microvolt_per_K": {"300 K": [-327, -146, -40, null], "600 K": [-417, -226, -78, null], "900 K": [-472, -277, -111, null]}, "seebeck_coefficient_with_scattering_by_density_of_states_microvolt_per_K": {"300 K": [-278, -107, -22, null], "600 K": [-366, -178, -46, null], "900 K": [-418, -226, -69, null]}, "seebeck_coefficient_by_axis_microvolt_per_K": {"a": {"300 K": [-328, -147, -40, null], "600 K": [-418, -227, -78, null], "900 K": [-472, -278, -112, null]}, "b": {"300 K": [-326, -146, -40, null], "600 K": [-416, -225, -78, null], "900 K": [-471, -277, -110, null]}, "c": {"300 K": [-326, -146, -40, null], "600 K": [-417, -226, -78, null], "900 K": [-471, -277, -111, null]}}, "conductivity_over_relaxation_time_1e18_per_ohm_m_s": {"300 K": [0.1, 0.99, 8.9, null], "600 K": [0.097, 0.96, 8.7, null], "900 K": [0.093, 0.92, 8.5, null]}, "conductivity_over_relaxation_time_by_axis_1e18_per_ohm_m_s": {"a": {"300 K": [0.11, 1.1, 9.6, null], "600 K": [0.1, 1.0, 9.5, null], "900 K": [0.1, 1.0, 9.3, null]}, "b": {"300 K": [0.1, 1.0, 8.9, null], "600 K": [0.098, 0.97, 8.8, null], "900 K": [0.094, 0.93, 8.6, null]}, "c": {"300 K": [0.092, 0.9, 8.0, null], "600 K": [0.088, 0.87, 7.9, null], "900 K": [0.085, 0.84, 7.7, null]}}, "fermi_level_above_the_conduction_band_bottom_eV": {"300 K": [-0.03, 0.05, 0.27, null], "600 K": [-0.12, 0.01, 0.26, null], "900 K": [-0.23, -0.04, 0.24, null]}, "conductivity_mass_in_electron_masses": {"300 K": [0.28, 0.28, 0.32, null], "600 K": [0.29, 0.29, 0.32, null], "900 K": [0.3, 0.31, 0.33, null]}, "seebeck_mass_in_electron_masses": {"300 K": [0.27, 0.27, 0.29, null], "600 K": [0.28, 0.28, 0.29, null], "900 K": [0.28, 0.28, 0.29, null]}, "highest_power_factor_over_relaxation_time_1e10_W_per_m_K2_s": {"300 K": 2.1, "600 K": 5.9, "900 K": 11}, "doping_at_that_power_factor_per_cm3": {"300 K": 1e+19, "600 K": 4e+19, "900 K": 7e+19}, "seebeck_coefficient_at_that_power_factor_microvolt_per_K": {"300 K": -136, "600 K": -134, "900 K": -134}, "gap_of_these_bands_eV": 2.09}, "structure": {"cell": {"a": 6.297, "b": 8.805, "c": 3.1}, "sites": [["Mg", "2a", 0, 0, 0], ["Mg", "4f", 0.25, 0.25, 0.5], ["Hg", "2b", 0.5, 0, 0], ["O", "4h", 0.2184, 0, 0.5], ["O", "4i", 0, 0.2371, 0]], "relaxed_in": "r²SCAN", "starting_structure": "a guess, made by putting other elements into a known structure and scaling its cell"}, "ground_state": {"method": "r²SCAN", "program": "dft", "energy_above_hull_meV_per_atom": 171, "magnetic_order": "none"}, "notes_on_the_results": {"notes": ["The bands are r²SCAN's, corrected by a fit to HSE06's own levels at 64 k-points. Near the edges the fit misses a point that is left out of it by about 1 meV, on average.", "The bands have a gap of 2.09 eV, against a gap of 1.21 eV in r²SCAN with spin–orbit coupling.", "Within 0.3 eV of their bottom, the conduction bands have minima at Γ (one valley).", "A null Seebeck coefficient at one doping is where the Fermi level would lie over 0.5 eV beyond the gap, which wasn't calculated."]}, "run_times": {"this_property": ["r²SCAN+SOC single point with band energies, 4 runs (8 atoms, 120 k-points): from 8 s (bands at 80 k-points) to 13 s (bands at 172 k-points) on 16 vCPUs (AMD EPYC), summing to 43 s.", "r²SCAN+SOC single point with band energies, 2 runs (8 atoms, 120 k-points): 15 s (bands at 16 k-points) and 19 s (bands at 6 k-points) on 4 vCPUs (AMD EPYC).", "Gaussian-process model of a hybrid's correction to the bands, 3 runs: 1 to 2 s each on 4 vCPUs (AMD EPYC), summing to 5 s.", "HSE06+SOC single point with band energies, 2 runs (8 atoms, 54 k-points, light settings): 29 s (bands at 28 k-points) and 30 s (bands at 20 k-points) on 16 vCPUs (AMD EPYC).", "BoltzTraP2, band interpolation and Boltzmann transport (8 atoms, 3 bands, 438 irreducible k-points): 7 s on 4 vCPUs (AMD EPYC).", "BoltzTraP2, band interpolation and search for valleys (8 atoms, 3 bands, 438 irreducible k-points): 5 s on 4 vCPUs (AMD EPYC).", "Together these used 31 vCPU-minutes."]}}